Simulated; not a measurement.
{"formula": "BaHgSe2", "space_group": "Pmc2_1", "property": "an insulator's gap by self-consistent GW, with excitons in the screening", "method": {"name": "QSGW with the vertex, starting from the crystal as relaxed in r²SCAN+rVV10", "program": "Our DFT code; VASP 6.6.1", "in_general": "Quasiparticle self-consistent GW, with a vertex that adds the attraction between electrons and holes to its screening, and so removes most of plain QSGW's excess. A like method missed measured gaps by 0.3 eV on average over 101 crystals (Großmann and colleagues, 2025). Spin–orbit coupling and phonons, which both narrow gaps, are left out. Our DFT code calculates the first step and VASP the further cycles. Our own scripts extrapolate the first step in plane waves and k-points, add the cycles' change, corrected for their coarse mesh, and interpolate onto denser bands."}, "values": {"band_gap_by_QSGW_with_the_vertex_in_eV": null, "least_direct_gap_by_QSGW_with_the_vertex_in_eV": null}, "structure": {"cell": {"a": 4.374, "b": 14.906, "c": 7.608}, "sites": [["Ba", "2a", 0, 0.1012, 0], ["Ba", "2a", 0, 0.3916, 0.3201], ["Hg", "2b", 0.5, 0.1433, 0.5066], ["Hg", "2b", 0.5, 0.3515, 0.8395], ["Se", "2a", 0, 0.2263, 0.621], ["Se", "2b", 0.5, 0.0164, 0.2755], ["Se", "2b", 0.5, 0.2603, 0.1116], ["Se", "2b", 0.5, 0.4701, 0.6113]], "relaxed_in": "r²SCAN+rVV10", "starting_structure": "a measured one from the Crystallography Open Database"}, "notes_on_the_results": {"notes": ["QSGW with the vertex: no result. With the vertex the cycles or their screening don't settle, or the gap closes, on 4 k-points. It counts as no value, but in a run on 4 k-points, with no correction, the gap in successive cycles was 2.52, 2.07, 2.58, 1.83, 2.36, 1.29 eV.", "Plain QSGW, by VASP on top of our DFT code's G₀W₀ and without spin–orbit coupling or phonons, does give a gap. Between the two edge states HSE06 gives a gap of 1.55 eV, one step of GW from it gives 2.02 and QSGW gives 2.15. The last figure's numerical error is about ±0.23 eV. Spin–orbit coupling on Hg can narrow the gap by tenths of an eV or more where its p or d states form a band edge, above all a degenerate one."]}, "run_times": {"this_calculation": ["Our DFT code, G₀W₀@HSE06 quasiparticle energies with their ground state (16 atoms, 6 k-points, 1,251 bands, 100 eV screening cutoff): 65 s on 16 vCPUs (AMD EPYC).", "Our DFT code, G₀W₀@HSE06 quasiparticle energies with their ground state (16 atoms, 18 k-points, 1,251 bands, 100 eV screening cutoff): 74 s on 60 vCPUs (AMD EPYC).", "Our DFT code, G₀W₀@r²SCAN quasiparticle energies with their ground state, 2 runs (16 atoms, 2 k-points): 33 s (1,251 bands, 100 eV screening cutoff) and 71 s (1,336 bands, 105 eV screening cutoff) on 4 vCPUs.", "Our DFT code, G₀W₀@r²SCAN quasiparticle energies with their ground state (16 atoms, 2 k-points, 2,512 bands, 165 eV screening cutoff): 62 s on 16 vCPUs (Intel Xeon).", "Our DFT code, G₀W₀@r²SCAN quasiparticle energies with their ground state (16 atoms, 2 k-points, 4,847 bands, 260 eV screening cutoff): 55 s on 60 vCPUs (AMD EPYC).", "Our DFT code, r²SCAN+rVV10 single point with band energies, 2 runs (16 atoms, 24 k-points): 14 s (bands at 1 k-point) and 18 s (bands at 7 k-points) on 4 vCPUs (AMD EPYC)."]}}